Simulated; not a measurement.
{"formula": "C11H10Br2O3", "space_group": "P2_1", "property": "spin–orbit splittings at the band edges", "method": {"name": "r²SCAN with spin–orbit coupling", "program": "dft", "known_error": "In our tests on 11 semiconductors with no atom heavier than tellurium, r²SCAN's split-off energies were typically 5% under the measured ones (in Carrier and Wei, arXiv:cond-mat/0403409), while its gaps are usually too narrow, and its spin splittings have had only one test against measurement (Sakano et al., arXiv:1205.3005)."}, "notes": ["The bands, and so the gap, were made self-consistent with spin–orbit coupling, with no atom moved.", "Coordinates of k are in the reciprocal axes of the conventional cell.", "The remaining notes are on the crystal's structure and ground state.", "In a crystal of molecules, the gap in r²SCAN+rVV10 was typically 35 to 45% narrower than by G₀W₀ in our tests."], "values": {"r²SCAN_gap_without_the_coupling_eV": 2.31, "r²SCAN_gap_with_the_coupling_eV": 2.3, "valence_top_at": "near k = (0.42, 0, 0)", "conduction_bottom_at": "near k = (0, 0, 0.33)", "valence_spin_splitting_meV": 4, "valence_spin_splitting_coefficient_α_eV_Å": "under 0.05", "conduction_spin_splitting_meV": 0, "conduction_spin_splitting_coefficient_α_eV_Å": "under 0.05"}, "structure": {"cell": {"a": 6.93, "b": 8.201, "c": 9.927, "beta": 109.63}, "sites": [["C", "2a", -0.0104, 0.0004, 0.1621], ["C", "2a", 0.0923, 0.5946, 0.3021], ["C", "2a", 0.0998, 0.864, 0.2619], ["C", "2a", 0.1338, 0.1036, 0.1094], ["C", "2a", 0.1949, 0.6085, 0.4643], ["C", "2a", 0.1926, 0.904, 0.4222], ["C", "2a", 0.231, 0.7791, 0.5162], ["C", "2a", 0.2562, 0.6221, 0.2348], ["C", "2a", 0.2656, 0.7814, 0.2145], ["C", "2a", 0.2647, 1, 0.0458], ["C", "2a", 0.3986, 0.8821, 0.1571], ["H", "2a", 0.0053, 0.4816, 0.2758], ["H", "2a", 0.0411, 0.188, 0.0285], ["H", "2a", 0.0974, 0.5753, 0.7878], ["H", "2a", 0.1219, 0.4399, 0.9297], ["H", "2a", 0.167, 0.9286, 0.9551], ["H", "2a", 0.234, 0.1775, 0.1965], ["H", "2a", 0.354, 0.528, 0.2173], ["H", "2a", 0.3643, 0.0765, 0.0076], ["H", "2a", 0.3501, 0.2646, 0.834], ["H", "2a", 0.5003, 0.9551, 0.2455], ["O", "2a", 0.0401, 0.2314, 0.7454], ["O", "2a", 0.2497, 0.4897, 0.5408], ["O", "2a", 0.4832, 0.2855, 0.9048], ["Br", "2a", 0.2494, 0.1214, 0.4793], ["Br", "2a", 0.3421, 0.8035, 0.7169]], "relaxed_in": "r²SCAN+rVV10", "starting_structure": "a measured one from the Crystallography Open Database"}, "ground_state": {"method": "r²SCAN+rVV10", "program": "dft", "energy_above_hull_meV_per_atom": 302, "magnetic_order": "none"}, "notes_on_the_results": {"notes": ["Without the coupling, neither edge is a threefold level that lies clear of the other bands, so no split-off energy is given.", "Spins at the valence edge: the band's two branches lie 4.5 meV apart. The edge lies 0.080 Å⁻¹ from the zone-boundary point k = (0.5, 0, 0), where time reversal makes them meet, and under 1 meV higher than the band there. Near that point they have no splitting that is linear in k, or one with a coefficient under 0.05 eV Å. The fit gives about 0.031, which is too small to be resolved here.", "Spins at the conduction edge: the band's two branches lie within 1 meV of each other. Near the zone-boundary point k = (0, 0, 0.5) they have no splitting that is linear in k, or one with a coefficient under 0.05 eV Å.", "The remaining notes are on the crystal's structure and ground state.", "Its volume ends 5% smaller than in the measured structure from which it began. The calculation leaves out thermal and zero-point expansion."]}, "run_times": {"this_property": ["r²SCAN single point, 2 runs (52 atoms): 7 s (24 k-points) and 14 s (72 k-points) on 16 vCPUs (AMD EPYC).", "r²SCAN single point with band energies, 3 runs (52 atoms, 24 k-points): from 7 s (bands at 10 k-points) to 35 s (bands at 55 k-points) on 16 vCPUs, summing to 59 s.", "r²SCAN+SOC single point with band energies (52 atoms, 24 k-points, with a search for the band edges over many further k-points): 1.8 min on 16 vCPUs (AMD EPYC).", "Together these used 49 vCPU-minutes."]}}